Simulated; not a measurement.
{"formula": "Rb2PaI6", "space_group": "Fm-3m", "property": "relaxed structure and formation energy", "method": {"name": "r²SCAN+rVV10", "program": "dft", "known_error": "On compounds of Pa to Cm in our tests, with or without rVV10, it missed over 50 measured formation enthalpies by 0.07 to 0.08 eV per atom and 147 volumes by 2.2% on average. Its competing phases and elements may have used any of our builds. Put on one zero, their energies agreed within 0.13 meV per atom in nine of ten, but about one magnetic run in fifty ended in another state."}, "notes": ["A learned potential took the relaxation's first steps, and DFT finished it. No distortion of lower symmetry was looked for, except any that an order of spins or orbitals brings, so the crystal may be unstable against one.", "The values with spin–orbit coupling rest on a further run, with no atom moved and the spins started along c. All the others leave it out. With Pa to Cm we haven't tested the coupling's effect on the formation energy against measurement, and it can differ much between functionals and between programs.", "The hull is built from a list of measured and predicted phases of these elements, in the same method. Most of those were relaxed by a learned potential and then loosely by DFT, which in a few left the potential's cell as it was.", "In our tests the cohesive energies of Th to Cm missed by up to 1 eV per atom.", "The formation energy is relative to bcc Rb, tetragonal Pa and solid I₂.", "Few compounds of Pa have been made, so a missing competing phase is likelier than usual.", "A partly filled 5f shell has several states in r²SCAN, and a calculation can end in one that is up to 0.1 eV per atom above the lowest, with another gap and another ranking of the magnetic orders.", "The moments on protactinium are the spins alone, without the orbital moment, which opposes the spin and is usually as large or larger. The real moments on protactinium, and their order, may be quite different, or they may vanish.", "Protactinium has no stable isotope, so this crystal is radioactive.", "Its gap is called direct or indirect in the zone of the magnetic cell, which is twice as large as the crystal's primitive cell and folds its bands. r²SCAN puts the filled 5f levels of protactinium too high and the empty ones too low, so the real gap may be much wider than r²SCAN's, as it was by 1.5 to 2 eV in our tests of three dioxides.", "With spin–orbit coupling a gap in r²SCAN+rVV10 is usually too narrow, so it needn't be nearer the real one than the gap without.", "r²SCAN+rVV10 can choose the wrong magnetic order, or give one to a crystal that really has none."], "caution": "Some of these results are doubtful; see the notes after them.", "values": {"formation_energy_eV_per_atom": -1.431, "energy_above_hull_meV_per_atom": 24, "cohesive_energy_eV_per_atom": 3.35, "band_gap_eV": 1.14, "gap_is_direct": true, "least_direct_gap_eV": 1.14, "density_g_per_cm3": 4.72, "volume_Å3_per_atom": 45.46, "magnetic_order": "antiferromagnetic", "kind_of_order_is_decided_in_this_method": true, "net_moment_μB_per_formula_unit": 0.0, "formation_energy_with_spin_orbit_eV_per_atom": -1.418, "band_gap_with_spin_orbit_eV": 0.93, "dimensions_of_bonding": 3, "is_polar": false, "nearest_neighbours_Å": {"Pa–I": 3.02, "Rb–I": 4.17}, "neighbours": {"Rb": "12 I at 4.17 Å [RbI₁₂ cuboctahedron]", "Pa": "6 I at 3.02 Å [PaI₆ octahedron]", "I": "1 Pa at 3.02 Å and 4 Rb at 4.17 Å"}, "lowest_mixture_of_other_formulas": [{"formula": "PaI4", "space_group": "P2_1/c", "share_of_atoms": 0.556, "formation_energy_eV_per_atom": -1.122, "structure_is_by_analogy": true}, {"formula": "RbI", "space_group": "Fm-3m", "share_of_atoms": 0.444, "formation_energy_eV_per_atom": -1.71, "structure_is_from": "the Materials Project"}], "energy_above_that_mixture_meV_per_atom": -48}, "structure": {"cell": {"a": 11.785}, "sites": [["Rb", "8c", 0.25, 0.25, 0.25], ["Pa", "4a", 0, 0, 0], ["I", "24e", 0.2558, 0, 0]], "relaxed_in": "r²SCAN+rVV10", "before_relaxation": {"source": "a calculated one from the Alexandria database", "space_group": "Fm-3m", "cell": {"a": 12.11}, "sites": [["Rb", "8c", 0.25, 0.25, 0.25], ["Pa", "4a", 0, 0, 0], ["I", "24e", 0.2506, 0, 0]]}}, "notes_on_the_results": {"notes": ["The crystal lies 24 meV per atom above another structure of this formula, one built by analogy with a form of K₂PaI₆, in space group P2_1/c. That structure has a formation energy of −1.455 eV per atom and 45.5 Å³ per atom, and is listed with 18 atoms in its primitive cell. On its own mesh of k-points, that structure's gap is 1.2 eV in r²SCAN+rVV10 (a full calculation may find another magnetic order, and a gap that differs by about 1 eV).", "The relaxed crystal is itself among the listed phases, one from Alexandria.", "The spins lie 8.3 Å or more apart and hardly couple, so they would be paramagnetic at all but the lowest temperatures.", "Its band edges weren't searched for again with spin–orbit coupling, so its gap with that may be too wide."]}, "run_times": {"relaxation_and_ground_state": ["The learned potential PET-MAD, first guess at the structure, which DFT may not use (9 atoms): 10 s on 4 vCPUs (AMD EPYC).", "r²SCAN+rVV10 single point, 6 runs: from 7 s (9 atoms, 3×3×3 k-mesh, light settings) to 25 s (18 atoms, 16 k-points, spin-polarised, light settings) on 4 vCPUs, summing to 88 s.", "r²SCAN+rVV10 relaxation (9 atoms, 3×3×3 k-mesh, spin-polarised, 5 steps): 33 s on 4 vCPUs (Intel Xeon).", "r²SCAN+rVV10 relaxation, 3 runs (spin-polarised, 2 steps): from 19 s (9 atoms, 128 k-points) to 25 s (18 atoms, 64 k-points) on 16 vCPUs (Intel Xeon), summing to 64 s.", "r²SCAN+rVV10 single point with band energies, 3 runs (18 atoms, spin-polarised): from 28 s (8 k-points, bands at 8 k-points) to 34 s (64 k-points, bands at 15 k-points) on 16 vCPUs (Intel Xeon), summing to 93 s.", "r²SCAN+rVV10+SOC single point with band energies (18 atoms, 8 k-points, bands at 8 k-points): 50 s on 16 vCPUs (Intel Xeon).", "Together these used 64 vCPU-minutes."]}}